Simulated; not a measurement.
{"formula": "AgInTe2", "space_group": "I-42d", "property": "point defect", "of": {"defect": "Te vacancy"}, "method": {"name": "r²SCAN+rVV10 supercell at one k-point, searched from several starting structures in PBEsol, corrected for its size, and set against HSE06's band edges", "program": "VASP 6.6.1, with our DFT code for the band edges and the permittivity, and pydefect 0.10.1 for the correction", "known_error": "Seven anion vacancies' levels were 0.6 eV from measured ones on average; formation energies were 0.5 eV off for Schottky and Frenkel pairs, nearly all in halides, and a like calculation of neutral oxygen vacancies was 0.8 eV off."}, "notes": ["Charges from +2 to −2 were calculated, in a supercell of 48 atoms whose images lie 12.1 Å apart. There, at one mean-value k-point, away from Γ, VASP relaxed 13 defect structures with PBEsol, and then, with r²SCAN+rVV10, the best at each charge that the defect held. A relaxation stops, often at its first step in the second functional, once it is predicted to gain under 4 meV more in the first or 8 meV in the second, and that gain is counted. One that runs out of steps may have up to 50 meV left. The size correction (after Kumagai and Oba) uses a static permittivity of 11.9 to 12.6 by axis.", "The remaining notes are on the crystal's structure and ground state.", "r²SCAN+rVV10 puts Cu's and Ag's filled d levels too high, so such a compound's gap is typically 0.6 to 1.1 eV too narrow, and can close.", "With spin–orbit coupling a gap in r²SCAN+rVV10 is usually too narrow, so it needn't be nearer the real one than the gap without."], "caution": "Some of these results are doubtful; see the notes after them.", "values": {"host_band_gap_eV": 0.99, "stable_charges": null, "transition_levels": [{"charges": "+2/0", "above_valence_band_eV": 0.01, "below_conduction_band_eV": 0.98}, {"charges": "0/-1", "above_valence_band_eV": null, "below_conduction_band_eV": null}, {"charges": "-1/-2", "above_valence_band_eV": null, "below_conduction_band_eV": null}], "formation_energy_with_fermi_level_at_valence_band_top_eV": {"+2": 1.59, "0": 1.61, "-1": null, "-2": 3.37}, "formation_energy_with_fermi_level_in_mid_gap_eV": null, "growth_for_these_energies": {"favours_the_defect": "most", "chemical_potentials_from_elements_at_0_K_eV": {"Te": -0.42}, "in_equilibrium_with": ["elemental Ag", "solid InTe (structure by analogy)"]}, "opposite_growth": {"chemical_potentials_from_elements_at_0_K_eV": {"Te": 0.0}, "in_equilibrium_with": ["elemental Te"], "adds_to_formation_energy_eV": 0.42}, "unpaired_electrons": {"+2": 0, "0": 0, "-1": 1, "-2": 0}}, "structure": {"cell": {"a": 6.476, "c": 12.758}, "sites": [["Ag", "4a", 0, 0, 0], ["In", "4b", 0, 0, 0.5], ["Te", "8d", 0.2457, 0.25, 0.125]], "relaxed_in": "r²SCAN+rVV10", "starting_structure": "a measured one from the Crystallography Open Database"}, "ground_state": {"method": "r²SCAN+rVV10", "program": "our DFT code", "energy_above_hull_meV_per_atom": 0, "magnetic_order": "none"}, "notes_on_the_results": {"notes": ["Aligned by the mean electrostatic potential, HSE06's valence-band top lies 0.27 eV below r²SCAN+rVV10's, and its conduction-band bottom 0.18 eV above r²SCAN+rVV10's, whose gap is 0.54 eV with the supercell's settings. These values leave out spin–orbit coupling, which narrows the ground state's gap by 0.19 eV. Unless it is said below, a deep level stays put while those edges move, so its depth changes by that edge's shift.", "The level (+2/0) takes more than one electron at once (negative U), and there the charge +1 lies 0.67 eV higher with its electron self-trapped (and its self-interaction taken out).", "At a charge of +2, its 2 nearest Ag (at first 2.77 Å away) move about 0.65 Å outwards, and its 2 nearest In (at first 2.81 Å away) move about 0.8 Å outwards. At a charge of 0, its 2 nearest Ag (at first 2.77 Å away) move about 0.65 Å outwards, and its 2 nearest In (at first 2.81 Å away) move about 0.6 Å inwards. At a charge of −2, one Ag atom nearby moves 1.2 Å towards the site, and then has 2 In at 2.80 to 3.21 Å, 1 Ag at 2.89 Å and 3 Te at 3.03 to 3.19 Å, while one other Ag atom moves 1.0 Å towards the site.", "The following capture's numbers are only for information, and aren't settled, since the energy of one of its two charges isn't. At a charge of −2 the defect can capture a hole from the valence-band top, which frees 0.71 eV. Its luminescence isn't settled, since with the atoms held the charge of −1 came out below its relaxed state, so these numbers are only for information. The relaxation is −0.09 eV within the cell, and −0.09 eV with the correction for its size, which would put the emission's peak at 0.80 eV. This capture is at the level (−1/−2), 0.71 eV above the valence-band top and 0.28 eV below the conduction-band bottom. That isn't among the levels above, since the state at a charge of −1 misses being stable by 0.16 eV where it comes nearest. In that state, with one unpaired electron and 62% of the atoms' spin on two In and two Te, its 2 nearest Ag (at first 2.77 Å away) move about 0.6 Å outwards, and its 2 nearest In (at first 2.81 Å away) move about 0.75 Å inwards.", "That near the valence-band top, and at so high a charge, (+2/0) may not lie in the gap at all, given the error of the correction for the cell's size.", "At a charge of −1 the search missed a lower structure, that of the next charge, so its energy and levels aren't settled. That charge may be the lowest in mid-gap, so the energy there isn't settled.", "These numbers aren't settled, and are only for information. The charges that came out stable are +2, 0 and −2. With the Fermi level at the valence-band top, the formation energy came out at 2.65 eV at a charge of −1. Counted from the valence-band top, the runs put the level (0/−2) at 0.88 eV. In mid-gap the formation energy came out at 1.61 eV.", "With the Fermi level at the valence-band top, the formation energy is 2.27 eV at a charge of +1. By these runs that charge is never stable.", "The level (+2/0) lies inside r²SCAN's own valence band, and would leave the gap if it moved with that edge to HSE06's. Only the nearest neighbours are listed, so longer bonds may be left out."]}, "run_times": {"this_property": ["Our DFT code, r²SCAN single point, 2 runs (8 atoms): 7 s (32 k-points) and 9 s (147 k-points) on 4 vCPUs (Intel Xeon 6975P-C).", "Our DFT code, r²SCAN single point with band energies, 3 runs (8 atoms): from 8 s (5×5×5 k-mesh, bands at 3 k-points) to 17 s (5×5×5 k-mesh, bands at 61 k-points) on 4 vCPUs, summing to 37 s.", "Our DFT code, HSE06 single point, 2 runs (8 atoms, 75 k-points): 43 to 45 s each on 16 vCPUs (AMD EPYC).", "Our DFT code, r²SCAN DFPT Γ-point phonons, permittivity and Born charges with their ground state (8 atoms, 147 k-points, 147-point k-mesh for the density and further k-points of its own for the field's response): 68 s on 16 vCPUs (AMD EPYC).", "pydefect, finite-size charge corrections, 19 runs: 2 to 3 s each on 4 vCPUs, summing to 45 s.", "Its runs, timed or not, include those on the perfect crystal, and any on an element, but not those behind its hull of competing phases."]}}